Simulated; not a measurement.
{"formula": "ZrIr4Zn2Sn", "space_group": "P4/mmm", "property": "relaxed structure and formation energy", "method": {"name": "r²SCAN", "program": "our DFT code", "known_error": "On alloys and other crystals with few anions or none in our tests, it missed measured formation enthalpies by 0.05 eV per atom and volumes by 1.5% on average. Its competing phases and elements may have used any of our builds. Put on one zero, their energies agreed within 0.13 meV per atom in nine of ten, but about one magnetic run in fifty ended in another state."}, "notes": ["The values with spin–orbit coupling rest on a further run, with no atom moved. All the others leave it out. In our tests on six compounds, our DFT code and VASP differed by 0.01 eV per atom on average in the coupling's effect on the formation energy.", "The hull is built from a list of measured and predicted phases of these elements, in the same method. Most of those were relaxed by a learned potential and then loosely by DFT, which in a few left the potential's cell as it was.", "In our tests the cohesive energies of 22 transition metals missed by 0.4 eV per atom on average, and a compound carries its elements' errors in proportion.", "The states at the Fermi level are averaged over about 0.1 eV.", "A label such as Zn1 counts that element's sites, in the structure's order.", "Our list of phases has no other structure of this formula, so none was compared.", "r²SCAN puts grey tin, the reference for Sn, about 0.1 eV per atom too far below white tin, the metal (against the real difference in Mehl et al., arXiv:2010.07168). So a metal's formation energy can be about 0.1 eV too high for each Sn atom, as our fit to measured intermetallics also finds, with a wide scatter. That changes its energy above the hull only where elemental Sn is a competing phase."], "structure": {"cell": {"a": 4.241, "c": 6.864}, "sites": [["Zr", "1a", 0, 0, 0], ["Ir", "4i", 0, 0.5, 0.2558], ["Zn", "1b", 0, 0, 0.5], ["Zn", "1c", 0.5, 0.5, 0], ["Sn", "1d", 0.5, 0.5, 0.5]], "relaxed_in": "r²SCAN", "before_relaxation": {"source": "a calculated one from the Open Quantum Materials Database", "space_group": "P4/mmm", "cell": {"a": 4.216, "c": 7.085}, "sites": [["Zr", "1a", 0, 0, 0], ["Ir", "4i", 0, 0.5, 0.2564], ["Zn", "1b", 0, 0, 0.5], ["Zn", "1c", 0.5, 0.5, 0], ["Sn", "1d", 0.5, 0.5, 0.5]]}}, "values": {"formation_energy_eV_per_atom": -0.49, "energy_above_hull_meV_per_atom": 61, "cohesive_energy_eV_per_atom": 5.54, "band_gap_eV": 0.0, "states_at_fermi_level_per_eV_per_atom": 0.25, "unenhanced_sommerfeld_coefficient_mJ_per_K2_per_mol_of_atoms": 0.58, "density_g_per_cm3": 14.92, "volume_Å3_per_atom": 15.43, "magnetic_order": "none", "formation_energy_with_spin_orbit_eV_per_atom": -0.462, "band_gap_with_spin_orbit_eV": 0.0, "states_at_fermi_level_with_spin_orbit_per_eV_per_atom": 0.24, "dimensions_of_bonding": 3, "is_polar": false, "nearest_neighbours_Å": {"Ir–Sn": 2.7, "Ir–Zn": 2.7, "Zr–Ir": 2.75}, "neighbours": {"Zr": "8 Ir at 2.75 Å and 4 Zn at 3.00 Å", "Ir": "4 Zn (2 at 2.70 and 2 at 2.75 Å), 2 Sn at 2.70 Å, 2 Zr at 2.75 Å and 4 Ir at 3.00 Å", "Zn1": "8 Ir at 2.70 Å and 4 Sn at 3.00 Å", "Zn2": "8 Ir at 2.75 Å and 4 Zr at 3.00 Å", "Sn": "8 Ir at 2.70 Å and 4 Zn at 3.00 Å"}, "lowest_mixture_of_other_formulas": [{"formula": "Ir4Zn9", "space_group": "I4/mmm", "share_of_atoms": 0.361, "formation_energy_eV_per_atom": -0.305, "structure_is_from": "our own calculations"}, {"formula": "Zr2Ir5Sn", "space_group": "Pbam", "share_of_atoms": 0.259, "formation_energy_eV_per_atom": -0.793, "structure_is_by_analogy": true}, {"formula": "ZrIr3", "space_group": "Pm-3m", "share_of_atoms": 0.241, "formation_energy_eV_per_atom": -0.802, "structure_is_from": "the Materials Project"}, {"formula": "IrSn2", "space_group": "Fm-3m", "share_of_atoms": 0.139, "formation_energy_eV_per_atom": -0.298, "structure_is_from": "the Materials Project"}], "energy_above_that_mixture_meV_per_atom": 61}, "notes_on_the_results": {"notes": ["DFT reaches this structure both by itself and after a learned potential has taken the relaxation's first steps. No distortion of lower symmetry was looked for, except any that an order of spins or orbitals brings, so the crystal may be unstable against one.", "The formation energy is relative to ω-Zr (lower in r²SCAN than its usual form), fcc Ir, hcp Zn and grey Sn.", "No lower state came from starting with parallel spins.", "Its electrons could fill whole bands, but these overlap the next by at least 1.43 eV."]}, "run_times": {"relaxation_and_ground_state": ["The learned potential PET-MAD, first guess at the structure, which DFT may not use (8 atoms): 13 s on 4 vCPUs (AMD EPYC).", "Our DFT code, r²SCAN single point, 6 runs (8 atoms): from 9 s (64 k-points, spin-polarised) to 17 s (720 k-points) on 4 vCPUs (AMD EPYC), summing to 72 s.", "Our DFT code, r²SCAN relaxation, 2 runs (8 atoms): 12 s (128 k-points, 4 steps) and 24 s (294 k-points, 8 steps) on 4 vCPUs (AMD EPYC).", "Our DFT code, r²SCAN relaxation (8 atoms, 720 k-points, 5 steps): 12 s on 16 vCPUs (AMD EPYC).", "Our DFT code, r²SCAN single point with band energies (8 atoms, 384 k-points, bands at 186 k-points): 16 s on 4 vCPUs (AMD EPYC).", "Our DFT code, r²SCAN single point with density of states (8 atoms, 245 k-points, 1,960-point k-mesh for the density of states): 14 s on 4 vCPUs (AMD EPYC).", "Our DFT code, r²SCAN+SOC single point with density of states (8 atoms, 245 k-points, 1,960-point k-mesh for the density of states): 23 s on 16 vCPUs (AMD EPYC).", "Together these used 19 vCPU-minutes."]}}